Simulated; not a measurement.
{"formula": "Mn12O5F19", "space_group": "P1", "property": "magnetic ground state among collinear orders", "method": {"name": "r²SCAN+U (U = 1.7 eV on Mn)", "program": "dft", "known_error": "On oxides and halides with a U in our tests, it told rightly whether a magnet has a net moment or is an antiferromagnet in 158 of 184, missed measured ordered moments by 0.3 μB on average, and gave an order to 10 of 11 that really have none. Its competing phases and elements may have used any of our builds. Put on one zero, their energies agreed within 0.13 meV per atom in nine of ten, but about one magnetic run in fifty ended in another state."}, "notes": ["The moments are spins alone, and a site's is that within a sphere whose radius is about 0.4 of its atom's shortest bond.", "A label such as Mn1 counts that element's sites, in the structure's order.", "The polarisation is averaged over about 0.1 eV."], "caution": "Some of these results are doubtful; see the notes after them.", "structure": {"cell": {"a": 4.807, "b": 5.746, "c": 15.763, "alpha": 90.35, "beta": 90.03, "gamma": 93.31}, "sites": [["Mn", "1a", 0, 0, 0], ["Mn", "1a", 0.0142, 0.3162, 0.831], ["Mn", "1a", 0.0106, 0.3093, 0.1607], ["Mn", "1a", 0.0253, 0.9845, 0.6756], ["Mn", "1a", 0.0265, 0.0054, 0.337], ["Mn", "1a", 0.052, 0.3231, 0.4986], ["Mn", "1a", 0.5069, 0.7999, 0.5009], ["Mn", "1a", 0.5051, 0.4745, 0.3333], ["Mn", "1a", 0.5266, 0.488, 0.6592], ["Mn", "1a", 0.5318, 0.5212, 0.9971], ["Mn", "1a", 0.5342, 0.8387, 0.1641], ["Mn", "1a", 0.5618, 0.8345, 0.8359], ["O", "1a", 0.2272, 0.2704, 0.3971], ["O", "1a", 0.3077, 0.5467, 0.5506], ["O", "1a", 0.7421, 0.7961, 0.9411], ["O", "1a", 0.8041, 0.0502, 0.782], ["O", "1a", 0.8067, 0.0448, 0.1015], ["F", "1a", 0.2428, 0.0462, 0.8981], ["F", "1a", 0.2685, 0.273, 0.728], ["F", "1a", 0.258, 0.2654, 0.0482], ["F", "1a", 0.269, 0.0364, 0.5639], ["F", "1a", 0.2594, 0.0592, 0.2242], ["F", "1a", 0.2771, 0.7635, 0.0563], ["F", "1a", 0.2804, 0.5529, 0.2183], ["F", "1a", 0.3046, 0.5565, 0.8782], ["F", "1a", 0.2991, 0.7751, 0.39], ["F", "1a", 0.3344, 0.7833, 0.7299], ["F", "1a", 0.7445, 0.5474, 0.1134], ["F", "1a", 0.7568, 0.779, 0.6048], ["F", "1a", 0.7513, 0.7668, 0.2802], ["F", "1a", 0.7798, 0.5543, 0.7673], ["F", "1a", 0.7606, 0.5555, 0.443], ["F", "1a", 0.7753, 0.0447, 0.4553], ["F", "1a", 0.7809, 0.2566, 0.2736], ["F", "1a", 0.8028, 0.3004, 0.9413], ["F", "1a", 0.8369, 0.2835, 0.6062]], "relaxed_in": "r²SCAN+U (U = 1.7 eV on Mn)", "starting_structure": "a calculated one from the Materials Project"}, "values": {"magnetic_order": "ferromagnetic", "kind_of_order_is_decided_in_this_method": false, "net_moment_μB_per_formula_unit": 55.0, "magnetisation_T": 1.47, "site_moments_μB": {"Mn1": 3.49, "Mn2": 3.85, "Mn3": 3.98, "Mn4": 4.1, "Mn5": 4.02, "Mn6": 3.46, "Mn7": 3.59, "Mn8": 4.09, "Mn9": 4.1, "Mn10": 4.09, "Mn11": 4.02, "Mn12": 3.49, "O1": -0.05, "O2": -0.1, "O3": -0.07, "O4": -0.08, "O5": -0.08, "F1": 0.06, "F2": 0.07, "F3": 0.05, "F4": 0.07, "F5": 0.07, "F6": 0.09, "F7": 0.05, "F8": 0.04, "F9": 0.07, "F10": 0.05, "F11": 0.07, "F12": 0.07, "F13": 0.06, "F14": 0.08, "F15": 0.08, "F17": 0.08, "F18": 0.08, "F19": 0.05}, "spin_polarisation_at_fermi_level_percent": 100, "whole_band_gap_of_the_insulating_spin_eV": 5.31, "list_of_orders": [{"order": "parallel spins", "energy_meV_per_magnetic_atom": 0}, {"order": "spins opposed in none of the Mn10–Mn12 pairs at 3.12 Å, none of the Mn5–Mn6 pairs at 3.12 Å, none of the Mn10–Mn11 pairs at 3.19 Å, all of the Mn3–Mn5 pairs at 3.30 Å, none of the Mn1–Mn11 pairs at 3.52 Å, none of the Mn10–Mn2 pairs at 3.73 Å and all of the Mn6–Mn9 pairs at 3.73 Å", "energy_meV_per_magnetic_atom": 4.5}, {"order": "spins opposed in none of the Mn10–Mn12 pairs at 3.12 Å, none of the Mn5–Mn6 pairs at 3.12 Å, all of the Mn10–Mn11 pairs at 3.19 Å, none of the Mn3–Mn5 pairs at 3.30 Å, none of the Mn1–Mn11 pairs at 3.52 Å, none of the Mn10–Mn2 pairs at 3.73 Å and none of the Mn6–Mn9 pairs at 3.73 Å", "energy_meV_per_magnetic_atom": 6.0}]}, "ground_state": {"method": "r²SCAN+U", "program": "dft", "energy_above_hull_meV_per_atom": 57}, "notes_on_the_results": {"notes": ["By their coarse meshes of k-points, the list's energies can be several meV off.", "The magnetic order is undecided, since the lowest states are too close to rank with confidence. One of them has opposed spins and no net moment, and the values are for another. The pairs that F bridges at over 140° are Mn–F–Mn at 3.87 Å (140°).", "This is the lowest state found from 51 collinear starts. The list's distances and energies, per Mn, are from rougher runs with fewer k-points, on the structure relaxed from parallel spins. With the two compared states relaxed and with the full k-points, the best other state of short period (spins opposed in none of the Mn10–Mn12 pairs at 3.12 Å, all of Mn5–Mn6 at 3.12 Å, none of Mn10–Mn11 at 3.19 Å, all of Mn3–Mn5 at 3.30 Å, none of Mn1–Mn11 at 3.52 Å, none of Mn10–Mn2 at 3.73 Å and none of Mn6–Mn9 at 3.73 Å) lies 4.9 meV per Mn higher. An order that turns over less often, as with two layers up and two down, or unevenly, as with one spin in four, lies closer to parallel spins, at +4.5 meV per Mn in the rougher runs, but isn't counted as the best other state. The list leaves out further states, from +11.1 up.", "The electrons with a U may settle in several states, and this is the lowest that a search found in this cell.", "The ground state's Fermi level lies about 0.3 eV below a gap of about 0.3 eV, with 2 holes between them for every 36 atoms. It is a half-metal, with its gap in the minority spin.", "The crystal comes out as a metal with its U, which suits insulators: a U favours moments, and an order of charges or orbitals that would open a gap can be missed."]}}